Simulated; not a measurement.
{"step": "NHNH* → NHN* + H*", "face": "Rh(111)", "about": "Part of a network of reactions for the thermal atomic layer deposition of Rh on itself. The slab was cut from the crystal at rev-vdW-DF2's lattice (a = 3.811 Å), and is 6.6 Å thick, with its lowest 50% of atoms held. In rev-vdW-DF2's tests of this slab with Cl, CO and an adatom, a finer k-mesh than the energies' moved an energy of adsorption by up to 0.01 eV (0.6%), a wider cell (where the site was the same) by 0.04 eV (2.1%), and more held layers by 0.06 eV (3.0%), where the percentages are of those energies' mean size. The clean slab has no moment in rev-vdW-DF2, but r²SCAN+rVV10 has a magnetic state that is 3 meV an atom lower, which isn't used.", "method": "Plane-wave PAW DFT in our DFT code. rev-vdW-DF2 made the structures and vibrations, from starts that learned potentials proposed, and r²SCAN+rVV10, optB88-vdW and RPBE are single points on those structures. optB88-vdW is close kin to rev-vdW-DF2, so their agreement shows little, and RPBE has no dispersion, so it binds large fragments too weakly. A star marks what is adsorbed. Each fragment is alone in its cell on a clean face, where a film that grows is crowded and rough. Energies are electronic, with no zero-point energy unless they say so. The slab is Rh64, with its lowest 32 atoms held, in a cell of 1.01 nm² by 22.5 Å, with a dipole correction. Its k-mesh is 2×2 shifted for structures and 3×3 shifted for energies, which are extrapolated from a Gaussian smearing of 0.2 eV. Each energy had a search for lower electronic states. rev-vdW-DF2's also tested for a magnet, and the other methods have spin only where it found one. Wavenumbers are with the slab held still, so by the reduced mass the stretch of a bond to one of its atoms is too low, by up to about half where that atom is much the lighter. Reactants and products are each at their lowest found, and apart, from runs that aren't among those timed here. Free molecules and solids were relaxed in rev-vdW-DF2 too, in cells and meshes of their own, and each method has one cutoff for them and the slab. Atoms count as bonded within 1.22 times the sum of their covalent radii plus 0.1 Å, and hollows of different stacking aren't told apart.", "search": "The learned potential PET-MAD began 18 scans and 40 guesses with the bonds half made, and refined the lowest, which it also tried at 24 other places. Another learned potential climbed from 32 copies of the lowest tops. DFT tried 4 of the lowest paths, and a lower one may exist. Moves between sites and conformers are taken to be faster than the step. One calculator jumped between all these structures, which is the likely cause of any warning on its trajectory's energy.", "known_errors": ["Against 15 barriers of small molecules on Ru, Rh, Ir and NiAl, derived from measurements (three are those of functionals that match molecular beams, one of them RPBE), the mean absolute error was 0.41 eV (46% of the mean size) in rev-vdW-DF2, 0.50 (55%) in r²SCAN+rVV10, 0.35 (39%) in optB88-vdW and 0.16 (18%) in RPBE. On average rev-vdW-DF2 put the 7 from the gas 0.56 eV (77%) too low, the 5 splittings on the surface 0.29 eV (31%) too low and the 3 recombinations 0.28 eV (22%) too high. In rev-vdW-DF2, 29 differences between them of over 0.2 eV (0.87 on average) were 58% off, and 86% had the right sign. So rev-vdW-DF2 missed our pass mark (0.2 eV and 25%, with differences under 50% off and 85% right in sign). RPBE met it. Trends between faces are barely tested. No measured case had a halogen, a precursor or a large ligand, or was on Mo or a silicide.", "A random 162 steps were searched again on PET-MAD alone, about three times as hard and from another seed. In rev-vdW-DF2 its top was over 0.1 eV lower (about 14% of a typical barrier) in 24, and that much higher in 11. Only 10 of the lower ones were converged saddles that lead to the products, and those were at most 0.5 eV lower.", "As a test of the program alone, VASP made r²SCAN+rVV10 single points on the same structures for 1099 steps of smaller fragments without spin. Its barriers differed from our DFT code's by a mean 0.004 eV (0.6% of their mean size), and by at most 0.03."], "outcome": "The top is a saddle that was converged on DFT's forces, with a negative curvature along its mode. DFT relaxations from its two sides gave the structures before and after it. Those could stop at 0.05 eV/Å, so either may be a shelf and no true minimum.", "top_above_the_reactants_eV": {"rev-vdW-DF2": 0.86, "r²SCAN+rVV10": 0.88, "optB88-vdW": 0.89, "RPBE": 0.89, "range": "0.03 eV, 3% of their mean size (0.03 eV without RPBE)"}, "top_above_the_free_molecule_eV": {"rev-vdW-DF2": -1.15, "r²SCAN+rVV10": -1.38, "optB88-vdW": -1.05, "RPBE": -0.2, "range": "1.18 eV, 125% of their mean size (0.33 eV without RPBE)", "signs": "agree"}, "reaction_energy_eV": {"rev-vdW-DF2": -0.17, "r²SCAN+rVV10": -0.21, "optB88-vdW": -0.17, "RPBE": -0.27, "range": "0.10 eV, 49% of their mean size (0.04 eV without RPBE)", "signs": "agree"}, "rates": {"about": "By transition-state theory, at kT/h over the highest in free energy of the top and the two sides, with no tunnelling, diffusion or count of equivalent paths. Where two fragments meet, a constant is per site, and is to be multiplied by both coverages. The adsorbate's atoms vibrate harmonically on a rigid slab, with imaginary modes and those under 50 cm⁻¹ raised to that, which understates the entropy of what is loosely bound.", "°C": [200, 300, 400], "forward": {"rev-vdW-DF2_zero_point_change_to_the_top_eV": -0.2, "rev-vdW-DF2_prefactor_over_the_top_at_300_°C_per_s": "7.4e+12", "log10_rate_constant_per_s": {"rev-vdW-DF2": [5.8, 7.1, 8.0], "r²SCAN+rVV10": [5.5, 6.9, 7.8], "optB88-vdW": [5.5, 6.8, 7.8], "RPBE": [5.5, 6.8, 7.8], "range": [0.3, 0.3, 0.2], "range_without_RPBE": [0.3, 0.3, 0.2]}}, "backward": {"rev-vdW-DF2_zero_point_change_to_the_top_eV": -0.06, "rev-vdW-DF2_prefactor_over_the_top_at_300_°C_per_s": "6.3e+12", "log10_rate_constant_per_s": {"rev-vdW-DF2": [2.5, 4.3, 5.6], "r²SCAN+rVV10": [1.8, 3.8, 5.1], "optB88-vdW": [2.1, 4.0, 5.4], "RPBE": [1.0, 3.1, 4.6], "range": [1.5, 1.2, 1.0], "range_without_RPBE": [0.7, 0.5, 0.5]}}, "from_the_gas": {"about": "Of an ideal gas that is trapped at every collision, and then either leaves or takes this step, on 15 sites a nm².", "collisions_per_site_and_s_at_10_Pa": [15000.0, 13000.0, 12000.0], "log10_chance_per_collision": {"rev-vdW-DF2": [0.0, 0.0, 0.0], "r²SCAN+rVV10": [0.0, 0.0, 0.0], "optB88-vdW": [0.0, 0.0, 0.0], "RPBE": [-0.8, -1.3, -1.6], "range": [0.8, 1.3, 1.6], "range_without_RPBE": [0.0, 0.0, 0.0]}}}, "in_rev-vdW-DF2": {"apart": {"NHNH*": "N to 1 Rh; N to 2 Rh", "H*": "H to 3 Rh", "NHN*": "N to 1 Rh (×2)"}, "along_the_path": {"before": {"eV_against_the_top_on_the_structures_mesh": -0.88, "parting_N1–H2_Å": 1.03, "bonded": "N to 1 Rh; N to 2 Rh"}, "top": {"eV_against_the_top_on_the_structures_mesh": 0.0, "parting_N1–H2_Å": 1.46, "bonded": "N to 1 Rh; H to 1 Rh; N to 2 Rh"}, "after": {"eV_against_the_top_on_the_structures_mesh": -0.94, "parting_N1–H2_Å": 4.03, "bonded": "N to 1 Rh; H to 3 Rh; N to 2 Rh"}}, "at_the_top": {"bonds_to_the_slab_Å": {"N1–Rh(s)": [1.95], "H2–Rh(s)": [1.74], "N3–Rh(s)": [2.1, 2.12]}, "own_bonds_Å": {"N1–N3": 1.33, "N3–H4": 1.03}, "bader_charge_e": -0.39, "bader_charges_e": {"N1": -0.34, "H2": 0.12, "N3": -0.57, "H4": 0.41}, "work_function_eV": {"clean": 5.43, "with_it": 5.1}, "d_band_centre_of_the_bonded_atoms_when_clean_eV": -1.77, "largest_move_of_a_slab_atom_Å": 0.12, "wavenumbers_cm-1": "1095i 205 214 303 415 505 650 743 1008 1089 1215 3281", "structure_Å": "N1 0.00 0.00 1.81; H2 -0.42 -1.37 1.55; N3 -0.98 0.88 1.64; H4 -1.52 1.09 2.50; Rh(s) 0.89 -0.04 0.07; Rh(s) -0.55 -2.32 0.09; Rh(s) -1.97 0.01 0.02; Rh(s) -0.55 2.28 0.12"}}, "notes": ["No barrier was sought between the gas and its adsorbed state."], "run_times": ["a search for a fragment's poses with the learned potential PET-MAD (68 atoms): 96 s on 16 vCPUs (AMD EPYC).", "a search for a step's saddles with the learned potential PET-MAD (68 atoms): 520 s on 16 vCPUs (AMD EPYC).", "rev-vdW-DF2 search for a saddle and its ends in our DFT code, with the learned potential PET-MAD choosing the steps, 2 runs (68 atoms): 723 to 727 s each on 16 vCPUs (AMD EPYC, Intel Xeon).", "rev-vdW-DF2 relaxation of a slab in our DFT code (64 atoms): 27 s on 16 vCPUs (AMD EPYC).", "rev-vdW-DF2 single point on a slab in our DFT code, with a search for lower electronic states, 3 runs (64 to 68 atoms): 21 to 363 s each on 16 vCPUs (AMD EPYC).", "r²SCAN+rVV10 single point on a slab in our DFT code, with a search for lower electronic states, 2 runs (64 to 68 atoms): 103 to 124 s each on 16 vCPUs (AMD EPYC).", "optB88-vdW single point on a slab in our DFT code, with a search for lower electronic states, 2 runs (64 to 68 atoms): 43 to 55 s each on 16 vCPUs (AMD EPYC).", "RPBE single point on a slab in our DFT code, with a search for lower electronic states, 2 runs (64 to 68 atoms): 26 to 43 s each on 16 vCPUs (AMD EPYC).", "searches for saddles and their ends with a learned potential, and not DFT (68 atoms): 18 s on one shared H100.", "rev-vdW-DF2 force constants of an adsorbate by finite differences in our DFT code (68 atoms): 285 s on 16 vCPUs (AMD EPYC)."]}